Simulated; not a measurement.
{"formula": "In2Te3", "space_group": "I4_1md", "property": "point defect", "of": {"defect": "I on Te's site", "site": ["Te", "4a", 0, 0, 0.6119]}, "method": {"name": "r²SCAN+rVV10 supercell at one k-point, searched from several starting structures in PBEsol, corrected for its size, and set against HSE06's band edges", "program": "VASP 6.6.1, with our DFT code for the band edges and the permittivity, and pydefect 0.10.1 for the correction"}, "notes": ["Charges from +1 to −1 were calculated, in a supercell of 50 atoms whose images lie 12.4 Å apart. There, at one mean-value k-point, away from Γ, VASP relaxed twelve defect structures with PBEsol, and then, with r²SCAN+rVV10, the best at each charge that the defect held. A relaxation stops, often at its first step in the second functional, once it is predicted to gain under 4 meV more in the first or 8 meV in the second, and that gain is counted. One that runs out of steps may have up to 50 meV left. The size correction (after Kumagai and Oba) uses a static permittivity of 8.1 to 9.8 by axis. Of two sites it is on the one that is lowest at a charge of +1, by 0.16 eV in PBEsol. Its other charges were started only there, and on another site its levels may differ.", "I₂ is taken as no richer than at 1000 K and 1 bar, and all else is at 0 K.", "Only the nearest neighbours are listed, so longer bonds may be left out.", "The remaining notes are on the crystal's structure and ground state.", "The gap in r²SCAN+rVV10 is typically 20 to 30% too narrow, by our tests.", "With spin–orbit coupling a gap in r²SCAN+rVV10 is usually too narrow, so it needn't be nearer the real one than the gap without."], "caution": "Some of these results are doubtful; see the notes after them.", "values": {"host_band_gap_eV": 1.92, "stable_charges": null, "transition_levels": [{"charges": "+1/0", "above_valence_band_eV": null, "below_conduction_band_eV": null}, {"charges": "0/-1", "above_valence_band_eV": null, "below_conduction_band_eV": null}], "formation_energy_with_fermi_level_at_valence_band_top_eV": {"+1": 0.42, "0": null, "-1": 2.65}, "formation_energy_with_fermi_level_in_mid_gap_eV": null, "growth_for_these_energies": {"favours_the_defect": "most", "chemical_potentials_from_elements_at_0_K_eV": {"I": -1.06, "Te": -0.05}, "in_equilibrium_with": ["the phases into which the crystal would decompose, in its place", "I₂ gas at 1000 K and 1 bar", "solid In₇Te₁₀ from the Materials Project", "solid In₂Te₅ (structure by analogy)"]}, "unpaired_electrons": {"+1": 0, "0": 1, "-1": 0}}, "structure": {"cell": {"a": 8.071, "c": 12.424}, "sites": [["In", "8b", 0, 0.2342, 0], ["Te", "4a", 0, 0, 0.6119], ["Te", "8b", 0, 0.2385, 0.2251]], "relaxed_in": "r²SCAN+rVV10", "starting_structure": "a calculated one from the Alexandria database"}, "ground_state": {"method": "r²SCAN+rVV10", "program": "our DFT code", "energy_above_hull_meV_per_atom": 39, "magnetic_order": "none"}, "notes_on_the_results": {"notes": ["Aligned by the mean electrostatic potential, HSE06's valence-band top lies 0.21 eV below r²SCAN+rVV10's, and its conduction-band bottom 0.22 eV above r²SCAN+rVV10's, whose gap is 1.48 eV with the supercell's settings. These values leave out spin–orbit coupling, which narrows the ground state's gap by 0.21 eV. Unless it is said below, a deep level stays put while those edges move, so its depth changes by that edge's shift.", "At a charge of +1, it has 2 In at 2.89 Å, where Te had 2 In at 2.75 Å, and lies 0.4 Å off the site. At a charge of −1, it has 1 In at 2.76 Å, where Te had 2 In at 2.75 Å (of which 1 In is now 3.64 Å away), and lies 0.9 Å off the site, and one In atom has moved 1.1 Å off its site. At a charge of 0 the defect has the localised electron. 37% of its orbital is on one In, with 14% on one I and 36% in all on three Te nearby. The In's 3 bonds to Te, of 2.75 to 2.79 Å, lengthen by 0.14 Å, and its bond to I, of 2.89 Å, lengthens by 0.46 Å. The In moves 0.20 Å relative to those neighbours.", "These energies put the crystal 33 meV per atom above its competing phases of other formulas, so it is taken as level with them, which narrows the chemical potentials' range or fixes them.", "The following capture's numbers are only for information, and aren't settled, since the energy of one of its two charges isn't. At a charge of 0 the defect can capture a hole from the valence-band top, which frees 1.03 eV. The atoms then move, by 11.6 amu^½ Å in mass-weighted distance, and give 0.66 eV to phonons, so the emission peaks at 0.37 eV. Of that relaxation, 0.07 eV is the correction for the cell's size, mostly for the ions' polarisation beyond it. The motion and its forces are only those within the cell. By the forces that set off that motion, the phonons' mean energy is 9 meV, and so the Huang–Rhys factor is 70. That makes the band 0.19 eV wide at half its height in the cold, and 0.44 eV at 300 K. The two states' parabolas cross 0.05 eV up, which is the classical barrier to capture without light. Any error in HSE06's gap passes into these energies.", "At a charge of −1 at least one starting structure didn't settle, or rearranged the whole cell, and is left out.", "At a charge of 0 the electron is loosely trapped. In our tests such ones came out up to 1.1 eV deeper than in HSE06, so that charge's energy and levels aren't settled. That charge may be the lowest in mid-gap, so the energy there isn't settled.", "These numbers aren't settled, and are only for information. The charges that came out stable are +1, 0 and −1. With the Fermi level at the valence-band top, the formation energy came out at 1.46 eV at a charge of 0. A localised carrier's energy is from an orbital of the distorted cell without it, and moves with its band edge from r²SCAN to HSE06. Counted from the valence-band top, the runs put the level (+1/0) at 1.03 eV and the level (0/−1) at 1.20 eV. In mid-gap the formation energy came out at 1.38 eV.", "The remaining notes are on the crystal's structure and ground state.", "The crystal lies 39 meV per atom above another structure of this formula, one from our own calculations in space group Cc."], "on_the_method": {"known_error": "Twenty donors' levels were 0.15 eV from measured ones on average, but the seven deeper than 0.1 eV were 0.4 off and the worst 1.4; formation energies were 0.5 eV off for Schottky and Frenkel pairs, nearly all in halides, and a like calculation of neutral oxygen vacancies was 0.8 eV off."}}, "run_times": {"this_property": ["Our DFT code, r²SCAN single point, 2 runs (10 atoms): 11 s (3×3×3 k-mesh) and 19 s (5×5×5 k-mesh) on 4 vCPUs (AMD EPYC).", "Our DFT code, r²SCAN single point with band energies, 2 runs (10 atoms, 3×3×3 k-mesh): 14 s (bands at 8 k-points) and 30 s (bands at 37 k-points) on 4 vCPUs (AMD EPYC).", "Our DFT code, HSE06 single point with band energies (10 atoms, 3×3×3 k-mesh, bands at 1 k-point): 50 s on 16 vCPUs (AMD EPYC).", "Our DFT code, r²SCAN single point with band energies (10 atoms, 75 k-points, bands at 4 k-points): 13 s on 4 vCPUs (AMD EPYC).", "Our DFT code, r²SCAN DFPT Γ-point phonons, permittivity and Born charges with their ground state (10 atoms, 75 k-points, further k-points of its own for the field's response): 72 s on 16 vCPUs (AMD EPYC).", "pydefect, finite-size charge corrections, 15 runs: 2 to 4 s each on 4 vCPUs, summing to 40 s.", "Its runs, timed or not, include those on the perfect crystal, and any on an element, but not those behind its hull of competing phases."]}}